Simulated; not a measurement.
{"formula": "Ca2Pt2AlSn3", "space_group": "Cm", "property": "Mössbauer parameters", "of": {"nucleus": "119Sn"}, "method": {"name": "r²SCAN", "program": "dft", "known_error": "In our tests its isomer shifts missed 27 measured ones by 0.12 mm/s on average, and its splittings were typically a quarter off, and too large for tin(II)."}, "notes": ["The parameters are for atoms at rest. Velocities are for the γ ray of 23.87 keV. The splitting has the sign of eQVzz, for the excited level's tabulated quadrupole moment Q of −132 mb (Stone, IAEA, INDC(NDS)-0833, 2021). A site's number counts its element's sites in the structure's order.", "The isomer shift is against CaSnO₃ or SnO₂, from the density at the nucleus by a straight line that is fitted to the measured shifts of 27 sites. How well it ranks similar crystals hasn't been tested.", "Spin–orbit coupling is left out, which can move the gradients at and beside Pt and Sn. In our tests it moved some heavy elements' by next to nothing, and Bi's in Bi₂Se₃ by over half.", "Where the asymmetry is near 1, the signs and Vzz's axis say little."], "values": {"sites": {"Sn1": {"isomer_shift_mm_per_s": 1.95, "quadrupole_splitting_mm_per_s": -1.09, "Vzz_1e21_V_per_m2": 12.8, "asymmetry": 0.39, "Vzz_axis": "along a"}, "Sn2": {"isomer_shift_mm_per_s": 1.81, "quadrupole_splitting_mm_per_s": 0.39, "Vzz_1e21_V_per_m2": 4.03, "asymmetry": 1.0}, "Sn3": {"isomer_shift_mm_per_s": 1.85, "quadrupole_splitting_mm_per_s": -1.04, "Vzz_1e21_V_per_m2": 12.6, "asymmetry": 0.13, "Vzz_axis": "along a"}}, "mean_isomer_shift_mm_per_s": 1.87}, "structure": {"cell": {"a": 10.893, "b": 4.349, "c": 7.412, "beta": 89.62}, "sites": [["Ca", "2a", 0, 0, 0], ["Ca", "2a", 0.1357, 0, 0.5195], ["Pt", "2a", 0.2706, 0, 0.9869], ["Pt", "2a", 0.8486, 0, 0.5037], ["Al", "2a", 0.7323, 0, 0.8055], ["Sn", "2a", 0.4207, 0, 0.2935], ["Sn", "2a", 0.4301, 0, 0.7038], ["Sn", "2a", 0.7012, 0, 0.1995]], "relaxed_in": "r²SCAN", "starting_structure": "a calculated one from the Open Quantum Materials Database"}, "ground_state": {"method": "r²SCAN", "program": "dft", "energy_above_hull_meV_per_atom": 42, "magnetic_order": "none"}, "notes_on_the_results": {"notes": ["At Sn2 the asymmetry is so near 1 that the quadrupole splitting and Vzz have no sign.", "By Löwdin's projections, Sn1's valence shell holds 1.44 s and 2.83 p electrons, of which the p orbital along the axis of Vzz holds 0.83 electrons, and the two across it 1.00 each on average; Sn2's valence shell holds 1.37 s and 2.86 p electrons, of which the p orbital along the axis of Vzz holds 0.93 electrons, and the two across it 0.97 each on average; Sn3's valence shell holds 1.40 s and 2.85 p electrons, of which the p orbital along the axis of Vzz holds 0.84 electrons, and the two across it 1.01 each on average. These counts move charge from anions to cations, so they compare only between sites with like neighbours, and to about 0.03 electron. In our tests an imbalance of under 0.2 electron followed the gradient poorly. In a few test crystals an s electron was worth about +3.6 mm/s of shift, and a p electron −0.4."]}, "run_times": {"this_property": ["r²SCAN single point with electric field gradients, 2 runs (8 atoms): 35 s (1,080 k-points) and 46 s (2,240 k-points) on 16 vCPUs (AMD EPYC).", "r²SCAN single point (8 atoms, 540 k-points): 19 s on 16 vCPUs (AMD EPYC).", "Together these used 27 vCPU-minutes."]}}